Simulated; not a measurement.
{"formula": "TiAsS", "space_group": "Immm", "property": "optical response and colour of a metal", "method": {"name": "r²SCAN", "program": "dft", "known_error": "In our tests on 21 metals, its reflectance near 633 nm missed the measured one by 4 percentage points in the median, but by 19 to 28 in copper, TiN and AuAl₂, and in an earlier test by 38 in VN."}, "notes": ["The spectrum is that of independent particles, without local fields or spin–orbit coupling. The free electrons' damping isn't calculated, but taken as 0.1 eV. The transitions between bands are smeared by 0.1 eV, and their lifetimes, which would smooth peaks and dips, are left out.", "A reflectance is a flat surface's at normal incidence, and the colour is that of its mirror reflection in daylight. They and ε are means over polarisations. The film is free-standing and has that mean ε, and the sunlight is AM1.5G. The sphere is far smaller than the wavelength, and a value for a range is a mean over photon energy."], "caution": "Some of these results are doubtful; see the notes after them.", "values": {"unscreened_plasma_energy_of_free_electrons_eV": null, "polarisation_of_plasmon_and_onset": "none, as they are those of the mean ε", "lowest_plasmon_eV": null, "interband_onset_eV": null, "reflectance_percent": {"450 nm": 54, "550 nm": 50, "633 nm": 52, "650 nm": 52}, "permittivity_at_633_nm": {"ε1": 8.3, "ε2": 27}, "interband_ε2": {"0.5 eV": 33, "0.75 eV": 15, "1 eV": 12, "1.25 eV": 15, "1.5 eV": 18, "2 eV": 25, "3 eV": 19, "5 eV": 10}, "colour_CIELAB": {"L*": 77, "a*": 2, "b*": -2, "C*": 3}, "sunlight_absorbed_by_an_opaque_piece_percent": 49, "daylight_through_a_10_nm_film_percent": 21, "width_of_hyperbolic_range_eV": 0.0, "absorption_of_a_small_sphere_in_water_um2_per_um3": {"400 to 700 nm": 9.9, "700 to 1350 nm": 3.6}, "mean_interband_ε2_from_800_to_2500_nm": 16}, "structure": {"cell": {"a": 3.43, "b": 4.977, "c": 11.825}, "sites": [["Ti", "4i", 0, 0, 0.3623], ["As", "4g", 0, 0.2419, 0], ["S", "4j", 0.5, 0, 0.2128]], "relaxed_in": "r²SCAN", "starting_structure": "a calculated one from the Alexandria database"}, "ground_state": {"method": "r²SCAN", "program": "dft", "energy_above_hull_meV_per_atom": 61, "magnetic_order": "none"}, "notes_on_the_results": {"notes": ["In this method it is a semimetal, whose few free carriers depend on how the Fermi level is smeared. Their plasma energy comes out about 1.4 eV (2.2 along a, 0.7 along b and 1.0 along c), which is too rough to count as a value, and the plasmon gets none either.", "Up to 8 eV, the mean ε₂ of the transitions between bands has a local peak of 30 at 1.8 eV. It is already over 1 at 0.3 eV, the lowest energy that is looked at, so no onset is given.", "At 633 nm, by axis, ε is 13 + 20i along a, 0.40 + 46i along b and 12 + 14i along c. Depending on the polarisation, it reflects 49% along a, 66% along b and 42% along c, a contrast of 24 points.", "The absorption of a small sphere of it in water has no strong, clear peak between 0.5 and 5 eV, but rises to 49 μm² per μm³ by 5 eV. The sphere's plasmon needs ε₁ near −3.5 and a small ε₂.", "From 3.56 eV to 4.45 eV, ε₁ is negative for one polarisation and positive for another, and that is the widest of several such stretches. But to count as hyperbolic it has to be larger in size than ε₂ in both, and no such range is 0.05 eV wide. Within that stretch it comes nearest at 4.08 eV, where ε is 1.8 + 11i along a, −0.87 + 19i along b and −1.3 + 12i along c."]}, "run_times": {"this_property": ["r²SCAN single point with independent-particle optics (6 atoms, 588 k-points, 294-point k-mesh for the optics, 75 bands, k·p interpolation between the k-points): 30 s on 4 vCPUs (AMD EPYC)."]}}